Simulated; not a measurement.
{"formula": "TlCdBrCl2", "space_group": "Cmcm", "property": "band gap", "method": {"name": "HSE06, without phonons or spin–orbit coupling, but for the values that name the coupling", "program": "dft", "known_error": "In our tests on 150 semiconductors to which it gave 1 to 4 eV, HSE06 missed the measured gap by 0.3 eV on average, and was up to about 1 eV too narrow in ionic ones."}, "notes": ["HSE06's band edges were sought on its k-mesh, at points where the ground state's bands lie at or near their edges, and where its own levels pointed to a narrower gap. So a place that symmetry doesn't fix is usually taken from those bands, and is only rough.", "The change that spin–orbit coupling makes to the gap is from HSE06 made self-consistent with it.", "In our tests on five halides of Tl or Pb, HSE06's gap with the coupling was 0.4 to 1.0 eV narrower than the measured one.", "Coordinates of k are in the reciprocal axes of the conventional cell."], "structure": {"cell": {"a": 4.149, "b": 16.849, "c": 8.356}, "sites": [["Tl", "4c", 0, 0.2919, 0.25], ["Cd", "4a", 0, 0, 0], ["Br", "4c", 0, 0.4966, 0.25], ["Cl", "8f", 0, 0.1449, 0.0063]], "relaxed_in": "r²SCAN+rVV10", "starting_structure": "a calculated one from the Alexandria database"}, "values": {"band_gap_eV": 3.62, "gap_type": "indirect", "valence_top_at": "near k = (0, 0, 0.42)", "conduction_bottom_at": "Γ", "least_direct_gap_eV": 3.79, "least_direct_gap_at": "near k = (0, 0.5, 0)", "band_gap_with_spin_orbit_eV": 3.59, "least_direct_gap_with_spin_orbit_eV": 3.77}, "ground_state": {"method": "r²SCAN+rVV10", "program": "dft", "energy_above_hull_meV_per_atom": 84, "band_gap_eV": 3.02, "band_gap_with_spin_orbit_eV": 3.0, "magnetic_order": "none"}, "run_times": {"this_property": ["HSE06 single point with band energies, 2 runs (10 atoms): 17 s (20 k-points, bands at 2 k-points) and 36 s (36 k-points, bands at 9 k-points) on 16 vCPUs (Intel Xeon).", "HSE06+SOC single point with band energies (10 atoms, 20 k-points, bands at 2 k-points): 2.5 min on 16 vCPUs (Intel Xeon).", "Together these used 54 vCPU-minutes."]}}